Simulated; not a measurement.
{"material": "amorphous In₀.₇Ti₀.₃O₁.₆₅ on GaN", "family": "amorphous insulators on GaN and silicon carbide", "design": {"channel": "GaN", "host": "In", "guest": "Ti", "share": 0.3, "nitrogen": 0}, "what": "one periodic stack of amorphous In₀.₇Ti₀.₃O₁.₆₅ and GaN(0001), with two interfaces", "formula": "Ga120In30Ti13H18N120O80", "method": "Quenched from the melt with the learned potential PET-MAD, and partly relaxed in r²SCAN with the channel's inner planes held. The barriers use this stack's line-up, HSE06 edges for the channel, and dielectric-dependent PBE0 edges for the vibrating glass. The channel is two mirrored halves, whose backs are capped with hydrogen and face each other across a gap.", "check_against_measurements": {"summary": "Barriers for holes were compared with 18 photoemission values from three groups, mostly of simple oxides on GaN. A change of insulator within one group's values was 0.63 eV off, against 1.03 eV for predicting no change, but among the metal oxides alone it was hardly better than predicting no change. Barriers for electrons failed the same check (1.6 eV off, no better than no change), and oxynitrides, the interface's own dipole and the other properties are unchecked.", "properties": {"barrier for holes": {"bar": "missed, with an error in a change of 0.63 eV, where 0.5 was allowed and predicting no change gives 1.03", "least_change_taken_as_resolved": "0.65 eV"}}, "failed": {"barrier for electrons": "an error in a change of 1.63 eV, against a bar of 0.50 and 1.60 for predicting no change"}}, "known_limit": "Against 12 measured cases on GaN and SiC, ten of this method's conduction edges were within about 0.8 eV, as often high as low. MgO's was about 3 eV too low, and that of an oxide of Al and Ti 1.5 eV too high. So a change in the barrier for electrons between insulators was no better than predicting none.", "caveats": ["By our own rule, a cell is partly crystallised if its cations' strongest Bragg peak is over half a perfect crystal's. Glassy ones have 0.15 to 0.4 of it, and some lie between.", "The hybrid's gaps of these glasses can miss those of real films by about 2 eV either way. Silica's is 9.9 eV against a measured 8.9 (Afanas'ev and Stesmans, 2000), and MgO's barriers on GaN are 2.3 eV for holes and 0.1 for electrons, against a measured 1.2 and 2.8 (Supardan and colleagues, 2019)."], "quench_ps": 13.8, "partly_crystallised": false, "strongest_bragg_peak_of_the_cations": 0.29, "barriers_ev": {"electrons": -0.634, "holes": 1.112}, "r2scan_gap_at_one_k_point_ev": 2.07, "largest_force_left_ev_angstrom": 0.075, "structure_from_learned_potential": {"lattice_angstrom": [[9.567, 5.524, 0.0], [-9.567, 5.524, 0.0], [0.0, 0.0, 46.673]], "sites_fractional": [["Ga", 0.9993, 0.4964, 0.6004], ["Ga", 0.1646, 0.8315, 0.6022], ["Ga", 0.9951, 0.9953, 0.5991], ["Ga", 0.1642, 0.328, 0.5991], ["Ga", 0.3335, 0.6682, 0.6009], ["Ga", 0.3309, 0.1655, 0.6007], ["Ga", 0.4937, 0.4969, 0.6022], ["Ga", 0.6634, 0.8306, 0.6018], ["Ga", 0.4976, 0.9969, 0.6012], ["Ga", 0.667, 0.332, 0.6005], ["Ga", 0.8302, 0.663, 0.6023], ["Ga", 0.8313, 0.1618, 0.6011], ["N", 0.1656, 0.6663, 0.5874], ["N", 0.3309, 0.997, 0.5878], ["N", 0.1634, 0.1619, 0.5863], ["N", 0.3298, 0.4993, 0.5871], ["N", 0.4992, 0.8324, 0.5873], ["N", 0.4989, 0.3316, 0.5875], ["N", 0.6647, 0.6642, 0.5883], ["N", 0.8288, 0.9954, 0.5864], ["N", 0.6642, 0.1639, 0.5875], ["N", 0.8337, 0.4992, 0.5872], ["N", 0.9968, 0.8281, 0.5878], ["N", 0.9966, 0.3291, 0.587], ["Ga", 0.1668, 0.667, 0.5458], ["Ga", 0.333, 0.9994, 0.5459], ["Ga", 0.1664, 0.1659, 0.545], ["Ga", 0.3334, 0.5003, 0.5456], ["Ga", 0.5002, 0.8332, 0.5456], ["Ga", 0.5, 0.3334, 0.5459], ["Ga", 0.6666, 0.6664, 0.5463], ["Ga", 0.8323, 0.9993, 0.5453], ["Ga", 0.6663, 0.1661, 0.5458], ["Ga", 0.8334, 0.5001, 0.5456], ["Ga", 0.9995, 0.8318, 0.5458], ["Ga", 0.9992, 0.3327, 0.5454], ["N", 0.0, 0.5, 0.5318], ["N", 0.1667, 0.8333, 0.5318], ["N", 0.0, 0.0, 0.5318], ["N", 0.1667, 0.3333, 0.5318], ["N", 0.3333, 0.6667, 0.5318], ["N", 0.3333, 0.1667, 0.5318], ["N", 0.5, 0.5, 0.5318], ["N", 0.6667, 0.8333, 0.5318], ["N", 0.5, 0.0, 0.5318], ["N", 0.6667, 0.3333, 0.5318], ["N", 0.8333, 0.6667, 0.5318], ["N", 0.8333, 0.1667, 0.5318], ["Ga", 0.0, 0.5, 0.4899], ["Ga", 0.1667, 0.8333, 0.4899], ["Ga", 0.0, 0.0, 0.4899], ["Ga", 0.1667, 0.3333, 0.4899], ["Ga", 0.3333, 0.6667, 0.4899], ["Ga", 0.3333, 0.1667, 0.4899], ["Ga", 0.5, 0.5, 0.4899], ["Ga", 0.6667, 0.8333, 0.4899], ["Ga", 0.5, 0.0, 0.4899], ["Ga", 0.6667, 0.3333, 0.4899], ["Ga", 0.8333, 0.6667, 0.4899], ["Ga", 0.8333, 0.1667, 0.4899], ["N", 0.1667, 0.6667, 0.4761], ["N", 0.3333, 1.0, 0.4761], ["N", 0.1667, 0.1667, 0.4761], ["N", 0.3333, 0.5, 0.4761], ["N", 0.5, 0.8333, 0.4761], ["N", 0.5, 0.3333, 0.4761], ["N", 0.6667, 0.6667, 0.4761], ["N", 0.8333, 1.0, 0.4761], ["N", 0.6667, 0.1667, 0.4761], ["N", 0.8333, 0.5, 0.4761], ["N", 0.0, 0.8333, 0.4761], ["N", 1.0, 0.3333, 0.4761], ["Ga", 0.1667, 0.6667, 0.4342], ["Ga", 0.3333, 1.0, 0.4342], ["Ga", 0.1667, 0.1667, 0.4342], ["Ga", 0.3333, 0.5, 0.4342], ["Ga", 0.5, 0.8333, 0.4342], ["Ga", 0.5, 0.3333, 0.4342], ["Ga", 0.6667, 0.6667, 0.4342], ["Ga", 0.8333, 1.0, 0.4342], ["Ga", 0.6667, 0.1667, 0.4342], ["Ga", 0.8333, 0.5, 0.4342], ["Ga", 0.0, 0.8333, 0.4342], ["Ga", 1.0, 0.3333, 0.4342], ["N", 0.0, 0.5, 0.4205], ["N", 0.1667, 0.8333, 0.4205], ["N", 0.0, 0.0, 0.4205], ["N", 0.1667, 0.3333, 0.4205], ["N", 0.3333, 0.6667, 0.4205], ["N", 0.3333, 0.1667, 0.4205], ["N", 0.5, 0.5, 0.4205], ["N", 0.6667, 0.8333, 0.4205], ["N", 0.5, 0.0, 0.4205], ["N", 0.6667, 0.3333, 0.4205], ["N", 0.8333, 0.6667, 0.4205], ["N", 0.8333, 0.1667, 0.4205], ["Ga", 0.0, 0.5, 0.3786], ["Ga", 0.1667, 0.8333, 0.3786], ["Ga", 0.0, 0.0, 0.3786], ["Ga", 0.1667, 0.3333, 0.3786], ["Ga", 0.3333, 0.6667, 0.3786], ["Ga", 0.3333, 0.1667, 0.3786], ["Ga", 0.5, 0.5, 0.3786], ["Ga", 0.6667, 0.8333, 0.3786], ["Ga", 0.5, 0.0, 0.3786], ["Ga", 0.6667, 0.3333, 0.3786], ["Ga", 0.8333, 0.6667, 0.3786], ["Ga", 0.8333, 0.1667, 0.3786], ["N", 0.1667, 0.6667, 0.3649], ["N", 0.3333, 1.0, 0.3649], ["N", 0.1667, 0.1667, 0.3649], ["N", 0.3333, 0.5, 0.3649], ["N", 0.5, 0.8333, 0.3649], ["N", 0.5, 0.3333, 0.3649], ["N", 0.6667, 0.6667, 0.3649], ["N", 0.8333, 1.0, 0.3649], ["N", 0.6667, 0.1667, 0.3649], ["N", 0.8333, 0.5, 0.3649], ["N", 0.0, 0.8333, 0.3649], ["N", 1.0, 0.3333, 0.3649], ["H", 0.3333, 1.0, 0.343], ["H", 0.1667, 0.1667, 0.343], ["H", 0.3333, 0.5, 0.343], ["H", 0.5, 0.8333, 0.343], ["H", 0.6667, 0.6667, 0.343], ["H", 0.6667, 0.1667, 0.343], ["H", 0.8333, 0.5, 0.343], ["H", 0.0, 0.8333, 0.343], ["H", 1.0, 0.3333, 0.343], ["Ga", 0.001, 0.4997, 0.9995], ["Ga", 0.1696, 0.8366, 0.9998], ["Ga", 0.0001, 0.9998, 0.0007], ["Ga", 0.1675, 0.3337, 0.0012], ["Ga", 0.3348, 0.6689, 0.9998], ["Ga", 0.3318, 0.1665, 0.9995], ["Ga", 0.5014, 0.5017, 0.9984], ["Ga", 0.6706, 0.8415, 0.0013], ["Ga", 0.4993, 0.001, 0.9998], ["Ga", 0.6666, 0.3346, 0.0007], ["Ga", 0.8339, 0.6675, 0.9999], ["Ga", 0.8358, 0.1683, 0.0014], ["N", 0.1673, 0.6679, 0.0134], ["N", 0.334, 0.0022, 0.0139], ["N", 0.1673, 0.1678, 0.0141], ["N", 0.3374, 0.503, 0.0133], ["N", 0.4992, 0.8345, 0.0137], ["N", 0.4988, 0.3353, 0.0132], ["N", 0.667, 0.6685, 0.0129], ["N", 0.837, 0.0037, 0.0153], ["N", 0.6664, 0.1671, 0.014], ["N", 0.8352, 0.5011, 0.0133], ["N", 0.0008, 0.8321, 0.0138], ["N", 0.0013, 0.3361, 0.0143], ["Ga", 0.1668, 0.6669, 0.0552], ["Ga", 0.3335, 0.0004, 0.0554], ["Ga", 0.1669, 0.1667, 0.0556], ["Ga", 0.3347, 0.5009, 0.0553], ["Ga", 0.4997, 0.8335, 0.0555], ["Ga", 0.4996, 0.3337, 0.0552], ["Ga", 0.6665, 0.6664, 0.0551], ["Ga", 0.8343, 0.0007, 0.0562], ["Ga", 0.6666, 0.1664, 0.0555], ["Ga", 0.8341, 0.5003, 0.0553], ["Ga", 0.0003, 0.8329, 0.0554], ["Ga", 0.0003, 0.3341, 0.0558], ["N", 0.0, 0.5, 0.0694], ["N", 0.1667, 0.8333, 0.0694], ["N", 0.0, 0.0, 0.0694], ["N", 0.1667, 0.3333, 0.0694], ["N", 0.3333, 0.6667, 0.0694], ["N", 0.3333, 0.1667, 0.0694], ["N", 0.5, 0.5, 0.0694], ["N", 0.6667, 0.8333, 0.0694], ["N", 0.5, 0.0, 0.0694], ["N", 0.6667, 0.3333, 0.0694], ["N", 0.8333, 0.6667, 0.0694], ["N", 0.8333, 0.1667, 0.0694], ["Ga", 0.0, 0.5, 0.1113], ["Ga", 0.1667, 0.8333, 0.1113], ["Ga", 0.0, 0.0, 0.1113], ["Ga", 0.1667, 0.3333, 0.1113], ["Ga", 0.3333, 0.6667, 0.1113], ["Ga", 0.3333, 0.1667, 0.1113], ["Ga", 0.5, 0.5, 0.1113], ["Ga", 0.6667, 0.8333, 0.1113], ["Ga", 0.5, 0.0, 0.1113], ["Ga", 0.6667, 0.3333, 0.1113], ["Ga", 0.8333, 0.6667, 0.1113], ["Ga", 0.8333, 0.1667, 0.1113], ["N", 0.1667, 0.6667, 0.125], ["N", 0.3333, 1.0, 0.125], ["N", 0.1667, 0.1667, 0.125], ["N", 0.3333, 0.5, 0.125], ["N", 0.5, 0.8333, 0.125], ["N", 0.5, 0.3333, 0.125], ["N", 0.6667, 0.6667, 0.125], ["N", 0.8333, 1.0, 0.125], ["N", 0.6667, 0.1667, 0.125], ["N", 0.8333, 0.5, 0.125], ["N", 0.0, 0.8333, 0.125], ["N", 1.0, 0.3333, 0.125], ["Ga", 0.1667, 0.6667, 0.1669], ["Ga", 0.3333, 1.0, 0.1669], ["Ga", 0.1667, 0.1667, 0.1669], ["Ga", 0.3333, 0.5, 0.1669], ["Ga", 0.5, 0.8333, 0.1669], ["Ga", 0.5, 0.3333, 0.1669], ["Ga", 0.6667, 0.6667, 0.1669], ["Ga", 0.8333, 1.0, 0.1669], ["Ga", 0.6667, 0.1667, 0.1669], ["Ga", 0.8333, 0.5, 0.1669], ["Ga", 0.0, 0.8333, 0.1669], ["Ga", 1.0, 0.3333, 0.1669], ["N", 0.0, 0.5, 0.1807], ["N", 0.1667, 0.8333, 0.1807], ["N", 0.0, 0.0, 0.1807], ["N", 0.1667, 0.3333, 0.1807], ["N", 0.3333, 0.6667, 0.1807], ["N", 0.3333, 0.1667, 0.1807], ["N", 0.5, 0.5, 0.1807], ["N", 0.6667, 0.8333, 0.1807], ["N", 0.5, 0.0, 0.1807], ["N", 0.6667, 0.3333, 0.1807], ["N", 0.8333, 0.6667, 0.1807], ["N", 0.8333, 0.1667, 0.1807], ["Ga", 0.0, 0.5, 0.2226], ["Ga", 0.1667, 0.8333, 0.2226], ["Ga", 0.0, 0.0, 0.2226], ["Ga", 0.1667, 0.3333, 0.2226], ["Ga", 0.3333, 0.6667, 0.2226], ["Ga", 0.3333, 0.1667, 0.2226], ["Ga", 0.5, 0.5, 0.2226], ["Ga", 0.6667, 0.8333, 0.2226], ["Ga", 0.5, 0.0, 0.2226], ["Ga", 0.6667, 0.3333, 0.2226], ["Ga", 0.8333, 0.6667, 0.2226], ["Ga", 0.8333, 0.1667, 0.2226], ["N", 0.1667, 0.6667, 0.2363], ["N", 0.3333, 1.0, 0.2363], ["N", 0.1667, 0.1667, 0.2363], ["N", 0.3333, 0.5, 0.2363], ["N", 0.5, 0.8333, 0.2363], ["N", 0.5, 0.3333, 0.2363], ["N", 0.6667, 0.6667, 0.2363], ["N", 0.8333, 1.0, 0.2363], ["N", 0.6667, 0.1667, 0.2363], ["N", 0.8333, 0.5, 0.2363], ["N", 0.0, 0.8333, 0.2363], ["N", 1.0, 0.3333, 0.2363], ["H", 0.3333, 1.0, 0.2582], ["H", 0.1667, 0.1667, 0.2582], ["H", 0.3333, 0.5, 0.2582], ["H", 0.5, 0.8333, 0.2582], ["H", 0.6667, 0.6667, 0.2582], ["H", 0.6667, 0.1667, 0.2582], ["H", 0.8333, 0.5, 0.2582], ["H", 0.0, 0.8333, 0.2582], ["H", 1.0, 0.3333, 0.2582], ["O", 0.2942, 0.9788, 0.9055], ["O", 0.0179, 0.4994, 0.6399], ["In", 0.7884, 0.7142, 0.8251], ["O", 0.6062, 0.1811, 0.8518], ["O", 0.7191, 0.9018, 0.7455], ["Ti", 0.3412, 0.918, 0.7327], ["In", 0.0171, 0.9153, 0.7175], ["O", 0.3479, 0.7006, 0.8059], ["O", 0.9681, 0.1243, 0.6852], ["O", 0.4815, 0.4901, 0.6406], ["In", 0.669, 0.1652, 0.9408], ["O", 0.8693, 0.7421, 0.7404], ["O", 0.0472, 0.0912, 0.8438], ["O", 0.1452, 0.6821, 0.9087], ["In", 0.4912, 0.8174, 0.67], ["Ti", 0.0073, 0.2279, 0.8328], ["In", 0.134, 0.9808, 0.8212], ["In", 0.1766, 0.5158, 0.792], ["O", 0.8374, 0.1721, 0.9623], ["O", 0.3073, 0.1503, 0.6395], ["O", 0.8151, 0.1364, 0.64], ["O", 0.0128, 0.1912, 0.7938], ["O", 0.7487, 0.832, 0.853], ["O", 0.3262, 0.1695, 0.96], ["O", 0.214, 0.5169, 0.7489], ["O", 0.0066, 0.5797, 0.7011], ["In", 0.666, 0.1646, 0.6623], ["O", 0.8235, 0.8501, 0.6908], ["Ti", 0.7551, 0.2341, 0.8786], ["O", 0.9448, 0.8698, 0.797], ["O", 0.292, 0.4027, 0.7943], ["O", 0.8442, 0.5873, 0.8038], ["Ti", 0.8263, 0.9752, 0.6616], ["O", 0.6844, 0.9517, 0.8007], ["In", 0.3262, 0.0046, 0.6651], ["O", 0.9719, 0.9908, 0.6384], ["Ti", 0.6267, 0.0494, 0.8257], ["O", 0.6588, 0.3283, 0.9614], ["O", 0.6618, 0.8408, 0.6416], ["Ti", 0.3509, 0.5206, 0.7245], ["O", 0.1552, 0.3754, 0.8533], ["In", 0.4966, 0.3221, 0.9371], ["O", 0.8947, 0.4074, 0.8801], ["Ti", 0.1537, 0.8329, 0.8798], ["In", 0.1876, 0.4927, 0.658], ["In", 0.6733, 0.6967, 0.9412], ["O", 0.0102, 0.8197, 0.8541], ["O", 0.4681, 0.6531, 0.6975], ["O", 0.2042, 0.7186, 0.8562], ["O", 0.3575, 0.8755, 0.695], ["Ti", 0.0374, 0.4713, 0.7256], ["O", 0.6022, 0.2437, 0.9056], ["O", 0.4885, 0.8359, 0.9055], ["Ti", 0.1754, 0.4987, 0.9432], ["Ti", 0.3119, 0.8288, 0.8241], ["O", 0.7395, 0.8336, 0.9074], ["O", 0.4486, 0.1189, 0.7456], ["O", 0.6802, 0.0078, 0.6873], ["O", 0.8262, 0.6577, 0.9597], ["In", 0.8603, 0.0302, 0.9359], ["O", 0.0156, 0.0751, 0.7438], ["O", 0.5227, 0.896, 0.8477], ["O", 0.2788, 0.1212, 0.7908], ["O", 0.1721, 0.3616, 0.9625], ["In", 0.0008, 0.6796, 0.9388], ["Ti", 0.4613, 0.4348, 0.8089], ["In", 0.9956, 0.7214, 0.7716], ["In", 0.9273, 0.9295, 0.8782], ["O", 0.2813, 0.9823, 0.8514], ["O", 0.1915, 0.0423, 0.6929], ["O", 0.998, 0.5281, 0.764], ["O", 0.5119, 0.1872, 0.6852], ["O", 0.5814, 0.6219, 0.8085], ["O", 0.8253, 0.6428, 0.6426], ["Ti", 0.477, 0.163, 0.7842], ["In", 0.4312, 0.1634, 0.8741], ["O", 0.1767, 0.8443, 0.96], ["O", 0.1679, 0.809, 0.8031], ["O", 0.5171, 0.5068, 0.9572], ["O", 0.4303, 0.3478, 0.844], ["O", 0.4818, 0.6147, 0.8761], ["O", 0.0307, 0.0875, 0.9077], ["In", 0.4819, 0.2896, 0.7179], ["O", 0.8213, 0.1602, 0.8454], ["O", 0.5015, 0.6131, 0.7506], ["O", 0.6693, 0.2098, 0.7932], ["O", 0.5293, 0.3493, 0.7847], ["In", 0.5302, 0.776, 0.7777], ["O", 0.4484, 0.0054, 0.8071], ["In", 0.8394, 0.404, 0.7959], ["O", 0.3368, 0.6774, 0.6408], ["In", 0.328, 0.406, 0.8774], ["O", 0.0069, 0.4137, 0.8184], ["O", 0.8966, 0.2957, 0.7269], ["O", 0.7665, 0.1213, 0.9059], ["In", 0.1941, 0.2249, 0.7667], ["O", 0.4118, 0.8402, 0.753], ["O", 0.4958, 0.0017, 0.9603], ["In", 0.1069, 0.5195, 0.8741], ["In", 0.3479, 0.8456, 0.9328], ["O", 0.9985, 0.9938, 0.962], ["O", 0.1577, 0.859, 0.7414], ["O", 0.1785, 0.4592, 0.7003], ["In", 0.6343, 0.4772, 0.6603], ["O", 0.2088, 0.4683, 0.9067], ["O", 0.1574, 0.8315, 0.6422], ["O", 0.6875, 0.8636, 0.9626], ["O", 0.3268, 0.3359, 0.7301], ["In", 0.8667, 0.9868, 0.7791], ["In", 0.1607, 0.0333, 0.9326], ["In", 0.8372, 0.0882, 0.7202], ["O", 0.6858, 0.3386, 0.6401], ["In", 0.6785, 0.7021, 0.7212], ["O", 0.3196, 0.6632, 0.9593], ["In", 0.1451, 0.1541, 0.6625], ["In", 0.9996, 0.6539, 0.6616], ["O", 0.6227, 0.4928, 0.7044], ["Ti", 0.5766, 0.7972, 0.8783], ["O", 0.3617, 0.27, 0.902], ["O", 0.0186, 0.5109, 0.9588], ["O", 0.1638, 0.3192, 0.6385], ["O", 0.0181, 0.8295, 0.9081], ["O", 0.4897, 0.9907, 0.6414]]}, "structure_after_r2scan": {"lattice_angstrom": [[9.567, 5.524, 0.0], [-9.567, 5.524, 0.0], [0.0, 0.0, 46.673]], "sites_fractional": [["Ga", 0.0009, 0.4972, 0.6005], ["Ga", 0.1665, 0.8325, 0.602], ["Ga", 0.9969, 0.9964, 0.599], ["Ga", 0.1661, 0.3292, 0.5992], ["Ga", 0.3355, 0.6692, 0.601], ["Ga", 0.3327, 0.166, 0.6007], ["Ga", 0.4956, 0.4975, 0.6022], ["Ga", 0.6655, 0.8314, 0.6018], ["Ga", 0.4994, 0.9977, 0.6012], ["Ga", 0.6684, 0.3328, 0.6006], ["Ga", 0.8322, 0.6639, 0.6022], ["Ga", 0.8329, 0.1626, 0.6009], ["N", 0.1674, 0.6671, 0.5875], ["N", 0.3328, 0.9978, 0.5878], ["N", 0.1653, 0.1629, 0.5864], ["N", 0.3318, 0.5003, 0.5872], ["N", 0.5012, 0.8333, 0.5874], ["N", 0.5004, 0.3324, 0.5875], ["N", 0.6664, 0.665, 0.5884], ["N", 0.8303, 0.9961, 0.5864], ["N", 0.6659, 0.1648, 0.5876], ["N", 0.8353, 0.4999, 0.5874], ["N", 0.9987, 0.8293, 0.5878], ["N", 0.9985, 0.3302, 0.5871], ["Ga", 0.167, 0.6671, 0.5458], ["Ga", 0.3332, 0.9995, 0.5458], ["Ga", 0.1667, 0.1663, 0.545], ["Ga", 0.3337, 0.5006, 0.5456], ["Ga", 0.5005, 0.8335, 0.5456], ["Ga", 0.5002, 0.3335, 0.5458], ["Ga", 0.6669, 0.6666, 0.5462], ["Ga", 0.8324, 0.9994, 0.5452], ["Ga", 0.6665, 0.1664, 0.5457], ["Ga", 0.8337, 0.5004, 0.5456], ["Ga", 0.9997, 0.8321, 0.5458], ["Ga", 0.9995, 0.3329, 0.5454], ["N", 0.0, 0.5, 0.5318], ["N", 0.1667, 0.8333, 0.5318], ["N", 0.0, 0.0, 0.5318], ["N", 0.1667, 0.3333, 0.5318], ["N", 0.3333, 0.6667, 0.5318], ["N", 0.3333, 0.1667, 0.5318], ["N", 0.5, 0.5, 0.5318], ["N", 0.6667, 0.8333, 0.5318], ["N", 0.5, 0.0, 0.5318], ["N", 0.6667, 0.3333, 0.5318], ["N", 0.8333, 0.6667, 0.5318], ["N", 0.8333, 0.1667, 0.5318], ["Ga", 0.0, 0.5, 0.4899], ["Ga", 0.1667, 0.8333, 0.4899], ["Ga", 0.0, 0.0, 0.4899], ["Ga", 0.1667, 0.3333, 0.4899], ["Ga", 0.3333, 0.6667, 0.4899], ["Ga", 0.3333, 0.1667, 0.4899], ["Ga", 0.5, 0.5, 0.4899], ["Ga", 0.6667, 0.8333, 0.4899], ["Ga", 0.5, 0.0, 0.4899], ["Ga", 0.6667, 0.3333, 0.4899], ["Ga", 0.8333, 0.6667, 0.4899], ["Ga", 0.8333, 0.1667, 0.4899], ["N", 0.1667, 0.6667, 0.4761], ["N", 0.3333, 1.0, 0.4761], ["N", 0.1667, 0.1667, 0.4761], ["N", 0.3333, 0.5, 0.4761], ["N", 0.5, 0.8333, 0.4761], ["N", 0.5, 0.3333, 0.4761], ["N", 0.6667, 0.6667, 0.4761], ["N", 0.8333, 1.0, 0.4761], ["N", 0.6667, 0.1667, 0.4761], ["N", 0.8333, 0.5, 0.4761], ["N", 0.0, 0.8333, 0.4761], ["N", 1.0, 0.3333, 0.4761], ["Ga", 0.1667, 0.6667, 0.4342], ["Ga", 0.3333, 1.0, 0.4342], ["Ga", 0.1667, 0.1667, 0.4342], ["Ga", 0.3333, 0.5, 0.4342], ["Ga", 0.5, 0.8333, 0.4342], ["Ga", 0.5, 0.3333, 0.4342], ["Ga", 0.6667, 0.6667, 0.4342], ["Ga", 0.8333, 1.0, 0.4342], ["Ga", 0.6667, 0.1667, 0.4342], ["Ga", 0.8333, 0.5, 0.4342], ["Ga", 0.0, 0.8333, 0.4342], ["Ga", 1.0, 0.3333, 0.4342], ["N", 0.0, 0.5, 0.4205], ["N", 0.1667, 0.8333, 0.4205], ["N", 0.0, 0.0, 0.4205], ["N", 0.1667, 0.3333, 0.4205], ["N", 0.3333, 0.6667, 0.4205], ["N", 0.3333, 0.1667, 0.4205], ["N", 0.5, 0.5, 0.4205], ["N", 0.6667, 0.8333, 0.4205], ["N", 0.5, 0.0, 0.4205], ["N", 0.6667, 0.3333, 0.4205], ["N", 0.8333, 0.6667, 0.4205], ["N", 0.8333, 0.1667, 0.4205], ["Ga", 0.0, 0.5, 0.3786], ["Ga", 0.1667, 0.8333, 0.3786], ["Ga", 0.0, 0.0, 0.3786], ["Ga", 0.1667, 0.3333, 0.3786], ["Ga", 0.3333, 0.6667, 0.3786], ["Ga", 0.3333, 0.1667, 0.3786], ["Ga", 0.5, 0.5, 0.3786], ["Ga", 0.6667, 0.8333, 0.3786], ["Ga", 0.5, 0.0, 0.3786], ["Ga", 0.6667, 0.3333, 0.3786], ["Ga", 0.8333, 0.6667, 0.3786], ["Ga", 0.8333, 0.1667, 0.3786], ["N", 0.1667, 0.6667, 0.3649], ["N", 0.3333, 1.0, 0.3649], ["N", 0.1667, 0.1667, 0.3649], ["N", 0.3333, 0.5, 0.3649], ["N", 0.5, 0.8333, 0.3649], ["N", 0.5, 0.3333, 0.3649], ["N", 0.6667, 0.6667, 0.3649], ["N", 0.8333, 1.0, 0.3649], ["N", 0.6667, 0.1667, 0.3649], ["N", 0.8333, 0.5, 0.3649], ["N", 0.0, 0.8333, 0.3649], ["N", 1.0, 0.3333, 0.3649], ["H", 0.3333, 1.0, 0.343], ["H", 0.1667, 0.1667, 0.343], ["H", 0.3333, 0.5, 0.343], ["H", 0.5, 0.8333, 0.343], ["H", 0.6667, 0.6667, 0.343], ["H", 0.6667, 0.1667, 0.343], ["H", 0.8333, 0.5, 0.343], ["H", 0.0, 0.8333, 0.343], ["H", 1.0, 0.3333, 0.343], ["Ga", 0.0009, 0.5004, 0.9997], ["Ga", 0.1694, 0.8367, 0.9999], ["Ga", 0.0, 0.0004, 0.0007], ["Ga", 0.1673, 0.3342, 0.0014], ["Ga", 0.3344, 0.669, 0.9999], ["Ga", 0.3314, 0.1666, 0.9998], ["Ga", 0.5012, 0.502, 0.9987], ["Ga", 0.6703, 0.8418, 0.0013], ["Ga", 0.4992, 0.0015, 0.9999], ["Ga", 0.6664, 0.3347, 0.0007], ["Ga", 0.8333, 0.6678, 0.9998], ["Ga", 0.8356, 0.1687, 0.0014], ["N", 0.1673, 0.6682, 0.0136], ["N", 0.3339, 0.0023, 0.014], ["N", 0.1672, 0.1682, 0.0141], ["N", 0.337, 0.5034, 0.0134], ["N", 0.4991, 0.8349, 0.0137], ["N", 0.4989, 0.3356, 0.0132], ["N", 0.6668, 0.6688, 0.013], ["N", 0.8369, 0.0042, 0.0152], ["N", 0.6664, 0.1675, 0.0139], ["N", 0.835, 0.5016, 0.0132], ["N", 0.0006, 0.8325, 0.0137], ["N", 0.0014, 0.3367, 0.0143], ["Ga", 0.1667, 0.6669, 0.0553], ["Ga", 0.3334, 0.0003, 0.0555], ["Ga", 0.1668, 0.1668, 0.0557], ["Ga", 0.3345, 0.5009, 0.0554], ["Ga", 0.4995, 0.8336, 0.0556], ["Ga", 0.4994, 0.3337, 0.0553], ["Ga", 0.6665, 0.6666, 0.0552], ["Ga", 0.8342, 0.0008, 0.0562], ["Ga", 0.6663, 0.1664, 0.0556], ["Ga", 0.834, 0.5004, 0.0554], ["Ga", 0.0002, 0.8331, 0.0555], ["Ga", 0.0001, 0.334, 0.0558], ["N", 0.0, 0.5, 0.0694], ["N", 0.1667, 0.8333, 0.0694], ["N", 0.0, 0.0, 0.0694], ["N", 0.1667, 0.3333, 0.0694], ["N", 0.3333, 0.6667, 0.0694], ["N", 0.3333, 0.1667, 0.0694], ["N", 0.5, 0.5, 0.0694], ["N", 0.6667, 0.8333, 0.0694], ["N", 0.5, 0.0, 0.0694], ["N", 0.6667, 0.3333, 0.0694], ["N", 0.8333, 0.6667, 0.0694], ["N", 0.8333, 0.1667, 0.0694], ["Ga", 0.0, 0.5, 0.1113], ["Ga", 0.1667, 0.8333, 0.1113], ["Ga", 0.0, 0.0, 0.1113], ["Ga", 0.1667, 0.3333, 0.1113], ["Ga", 0.3333, 0.6667, 0.1113], ["Ga", 0.3333, 0.1667, 0.1113], ["Ga", 0.5, 0.5, 0.1113], ["Ga", 0.6667, 0.8333, 0.1113], ["Ga", 0.5, 0.0, 0.1113], ["Ga", 0.6667, 0.3333, 0.1113], ["Ga", 0.8333, 0.6667, 0.1113], ["Ga", 0.8333, 0.1667, 0.1113], ["N", 0.1667, 0.6667, 0.125], ["N", 0.3333, 1.0, 0.125], ["N", 0.1667, 0.1667, 0.125], ["N", 0.3333, 0.5, 0.125], ["N", 0.5, 0.8333, 0.125], ["N", 0.5, 0.3333, 0.125], ["N", 0.6667, 0.6667, 0.125], ["N", 0.8333, 1.0, 0.125], ["N", 0.6667, 0.1667, 0.125], ["N", 0.8333, 0.5, 0.125], ["N", 0.0, 0.8333, 0.125], ["N", 1.0, 0.3333, 0.125], ["Ga", 0.1667, 0.6667, 0.1669], ["Ga", 0.3333, 1.0, 0.1669], ["Ga", 0.1667, 0.1667, 0.1669], ["Ga", 0.3333, 0.5, 0.1669], ["Ga", 0.5, 0.8333, 0.1669], ["Ga", 0.5, 0.3333, 0.1669], ["Ga", 0.6667, 0.6667, 0.1669], ["Ga", 0.8333, 1.0, 0.1669], ["Ga", 0.6667, 0.1667, 0.1669], ["Ga", 0.8333, 0.5, 0.1669], ["Ga", 0.0, 0.8333, 0.1669], ["Ga", 1.0, 0.3333, 0.1669], ["N", 0.0, 0.5, 0.1807], ["N", 0.1667, 0.8333, 0.1807], ["N", 0.0, 0.0, 0.1807], ["N", 0.1667, 0.3333, 0.1807], ["N", 0.3333, 0.6667, 0.1807], ["N", 0.3333, 0.1667, 0.1807], ["N", 0.5, 0.5, 0.1807], ["N", 0.6667, 0.8333, 0.1807], ["N", 0.5, 0.0, 0.1807], ["N", 0.6667, 0.3333, 0.1807], ["N", 0.8333, 0.6667, 0.1807], ["N", 0.8333, 0.1667, 0.1807], ["Ga", 0.0, 0.5, 0.2226], ["Ga", 0.1667, 0.8333, 0.2226], ["Ga", 0.0, 0.0, 0.2226], ["Ga", 0.1667, 0.3333, 0.2226], ["Ga", 0.3333, 0.6667, 0.2226], ["Ga", 0.3333, 0.1667, 0.2226], ["Ga", 0.5, 0.5, 0.2226], ["Ga", 0.6667, 0.8333, 0.2226], ["Ga", 0.5, 0.0, 0.2226], ["Ga", 0.6667, 0.3333, 0.2226], ["Ga", 0.8333, 0.6667, 0.2226], ["Ga", 0.8333, 0.1667, 0.2226], ["N", 0.1667, 0.6667, 0.2363], ["N", 0.3333, 1.0, 0.2363], ["N", 0.1667, 0.1667, 0.2363], ["N", 0.3333, 0.5, 0.2363], ["N", 0.5, 0.8333, 0.2363], ["N", 0.5, 0.3333, 0.2363], ["N", 0.6667, 0.6667, 0.2363], ["N", 0.8333, 1.0, 0.2363], ["N", 0.6667, 0.1667, 0.2363], ["N", 0.8333, 0.5, 0.2363], ["N", 0.0, 0.8333, 0.2363], ["N", 1.0, 0.3333, 0.2363], ["H", 0.3333, 1.0, 0.2582], ["H", 0.1667, 0.1667, 0.2582], ["H", 0.3333, 0.5, 0.2582], ["H", 0.5, 0.8333, 0.2582], ["H", 0.6667, 0.6667, 0.2582], ["H", 0.6667, 0.1667, 0.2582], ["H", 0.8333, 0.5, 0.2582], ["H", 0.0, 0.8333, 0.2582], ["H", 1.0, 0.3333, 0.2582], ["O", 0.2936, 0.9797, 0.9057], ["O", 0.0206, 0.502, 0.6402], ["In", 0.7915, 0.7158, 0.8257], ["O", 0.6056, 0.1839, 0.8518], ["O", 0.7231, 0.9075, 0.7454], ["Ti", 0.3445, 0.9236, 0.7323], ["In", 0.0213, 0.9183, 0.7178], ["O", 0.3497, 0.7051, 0.8062], ["O", 0.9735, 0.1306, 0.6848], ["O", 0.4856, 0.4923, 0.6408], ["In", 0.667, 0.1648, 0.9405], ["O", 0.8722, 0.7438, 0.7404], ["O", 0.0457, 0.0934, 0.8439], ["O", 0.1427, 0.6841, 0.9082], ["In", 0.4964, 0.8201, 0.6701], ["Ti", 0.007, 0.2308, 0.8332], ["In", 0.1341, 0.984, 0.8214], ["In", 0.179, 0.5181, 0.7929], ["O", 0.8351, 0.1718, 0.9622], ["O", 0.3107, 0.1512, 0.6395], ["O", 0.818, 0.1387, 0.6398], ["O", 0.0134, 0.1967, 0.794], ["O", 0.748, 0.8331, 0.8532], ["O", 0.3259, 0.169, 0.9604], ["O", 0.2186, 0.5201, 0.7497], ["O", 0.0115, 0.583, 0.7016], ["In", 0.6695, 0.1675, 0.6625], ["O", 0.8301, 0.8582, 0.6914], ["Ti", 0.7538, 0.2366, 0.8787], ["O", 0.9445, 0.8718, 0.7971], ["O", 0.2939, 0.4049, 0.7953], ["O", 0.8473, 0.5897, 0.804], ["Ti", 0.8318, 0.9808, 0.6612], ["O", 0.6856, 0.9559, 0.8008], ["In", 0.3299, 0.006, 0.6651], ["O", 0.9768, 0.9953, 0.6383], ["Ti", 0.6269, 0.0512, 0.8261], ["O", 0.6572, 0.3273, 0.9615], ["O", 0.6671, 0.8439, 0.6417], ["Ti", 0.3564, 0.5261, 0.7252], ["O", 0.1559, 0.378, 0.8537], ["In", 0.495, 0.3221, 0.9376], ["O", 0.8931, 0.4105, 0.8804], ["Ti", 0.1533, 0.8348, 0.88], ["In", 0.1903, 0.4954, 0.6583], ["In", 0.6699, 0.6954, 0.941], ["O", 0.0091, 0.8213, 0.8542], ["O", 0.4777, 0.66, 0.6984], ["O", 0.203, 0.7208, 0.8561], ["O", 0.3596, 0.8754, 0.6951], ["Ti", 0.0448, 0.4766, 0.7262], ["O", 0.6015, 0.246, 0.9053], ["O", 0.4867, 0.8368, 0.9055], ["Ti", 0.1736, 0.4982, 0.9437], ["Ti", 0.3119, 0.8322, 0.8244], ["O", 0.7383, 0.8343, 0.9075], ["O", 0.4497, 0.1243, 0.746], ["O", 0.6858, 0.0117, 0.6872], ["O", 0.8249, 0.6592, 0.9595], ["In", 0.8587, 0.0298, 0.9362], ["O", 0.0205, 0.0783, 0.7442], ["O", 0.5245, 0.8978, 0.8481], ["O", 0.2807, 0.1254, 0.7914], ["O", 0.1711, 0.3606, 0.9624], ["In", 0.9995, 0.6804, 0.9389], ["Ti", 0.4615, 0.4346, 0.8105], ["In", 0.998, 0.724, 0.7717], ["In", 0.9262, 0.9313, 0.8784], ["O", 0.2803, 0.9841, 0.8518], ["O", 0.1958, 0.0447, 0.6931], ["O", 0.0022, 0.5307, 0.7646], ["O", 0.5146, 0.1852, 0.6862], ["O", 0.5826, 0.6198, 0.8103], ["O", 0.8304, 0.6459, 0.6426], ["Ti", 0.4778, 0.1659, 0.7848], ["In", 0.4299, 0.1662, 0.8742], ["O", 0.1757, 0.8439, 0.9601], ["O", 0.169, 0.8137, 0.8031], ["O", 0.5159, 0.5064, 0.9574], ["O", 0.4274, 0.3446, 0.8456], ["O", 0.4822, 0.614, 0.8771], ["O", 0.0297, 0.0901, 0.9078], ["In", 0.4837, 0.2924, 0.7178], ["O", 0.8208, 0.1632, 0.8455], ["O", 0.5063, 0.6192, 0.7516], ["O", 0.6704, 0.2125, 0.7931], ["O", 0.5321, 0.3525, 0.7863], ["In", 0.5317, 0.7816, 0.778], ["O", 0.4498, 0.0081, 0.8075], ["In", 0.8414, 0.4058, 0.7961], ["O", 0.3418, 0.6789, 0.6409], ["In", 0.3248, 0.4055, 0.8786], ["O", 0.0079, 0.4169, 0.8193], ["O", 0.9073, 0.3001, 0.7271], ["O", 0.7669, 0.1234, 0.9055], ["In", 0.1969, 0.2302, 0.7671], ["O", 0.4143, 0.8463, 0.753], ["O", 0.4951, 0.0012, 0.9603], ["In", 0.1055, 0.5213, 0.8741], ["In", 0.3457, 0.8454, 0.9332], ["O", 0.9991, 0.9966, 0.962], ["O", 0.1611, 0.8622, 0.7414], ["O", 0.1889, 0.4695, 0.7007], ["In", 0.6404, 0.4829, 0.6605], ["O", 0.2064, 0.4695, 0.907], ["O", 0.1617, 0.8331, 0.6422], ["O", 0.6873, 0.8624, 0.9627], ["O", 0.3318, 0.3413, 0.7308], ["In", 0.8689, 0.9914, 0.7794], ["In", 0.1609, 0.0371, 0.9325], ["In", 0.8438, 0.0917, 0.7199], ["O", 0.6858, 0.3395, 0.6402], ["In", 0.6826, 0.7078, 0.7214], ["O", 0.3182, 0.6628, 0.9595], ["In", 0.1505, 0.1575, 0.6626], ["In", 0.0046, 0.6576, 0.662], ["O", 0.6271, 0.4954, 0.7047], ["Ti", 0.5762, 0.7972, 0.8787], ["O", 0.3572, 0.2683, 0.903], ["O", 0.0185, 0.5123, 0.959], ["O", 0.1675, 0.3222, 0.6386], ["O", 0.0187, 0.8325, 0.9083], ["O", 0.494, 0.993, 0.6415]]}, "definitions": "The barrier for holes is the channel's valence edge less the insulator's, and that for electrons is the insulator's conduction edge less the channel's. By our own rule, the glass's valence edge passes over one filled level for every 20 anions, which in oxides usually puts it 0.2 to 0.7 eV under the highest, and with nitrogen can put it further. Its conduction edge passes over up to as many empty levels that are spread over fewer than ten atoms.", "run_times": ["r²SCAN and HSE06 on the channel's crystal (4 atoms): 11 s on 16 vCPUs (Intel Xeon).", "melt, quench and vibrations of the glass with PET-MAD, 6 runs (114 atoms): 1,608 to 2,922 s each on 4 vCPUs (AMD EPYC, Intel Xeon).", "r²SCAN relaxation of the glass in the DFT code, 6 runs (114 atoms): 262 to 987 s each on 16 vCPUs (AMD EPYC, Intel Xeon).", "levels of the glass in the DFT code, once with HSE06 and twice with dielectric-dependent PBE0, 6 runs (114 atoms): 445 to 1,328 s each on 16 vCPUs (AMD EPYC, Intel Xeon).", "melt and quench of the insulator on the channel with PET-MAD, 10 runs (291 atoms): 790 to 1,537 s each on 16 vCPUs (AMD EPYC, Intel Xeon).", "r²SCAN relaxation of the stack in the DFT code, 10 runs (381 atoms): 541 to 957 s each on 16 vCPUs (AMD EPYC, Intel Xeon)."]}